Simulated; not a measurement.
{"formula": "Mg11Pd4Pt9", "space_group": "Cmmm", "property": "relaxed structure and formation energy", "method": {"name": "r²SCAN", "program": "our DFT code", "known_error": "On alloys and other crystals with few anions or none in our tests, it missed measured formation enthalpies by 0.05 eV per atom and volumes by 1.5% on average. Its competing phases and elements may have used any of our builds. Put on one zero, their energies agreed within 0.13 meV per atom in nine of ten, but about one magnetic run in fifty ended in another state."}, "notes": ["A learned potential took the relaxation's first steps, and DFT finished it. No distortion of lower symmetry was looked for, except any that an order of spins or orbitals brings, so the crystal may be unstable against one.", "The values with spin–orbit coupling rest on a further run, with no atom moved. All the others leave it out. In our tests on six compounds, our DFT code and VASP differed by 0.01 eV per atom on average in the coupling's effect on the formation energy.", "The hull is built from a list of measured and predicted phases of these elements, in the same method. Most of those were relaxed by a learned potential and then loosely by DFT, which in a few left the potential's cell as it was.", "In our tests the cohesive energies of 22 transition metals missed by 0.4 eV per atom on average, and a compound carries its elements' errors in proportion.", "The states at the Fermi level are averaged over about 0.1 eV.", "A label such as Mg1 counts that element's sites, in the structure's order.", "The formation energy is relative to hcp Mg, fcc Pd (ferromagnetic in r²SCAN, unlike the real metal; the moments lower that metal by about 10 meV per Pd atom) and fcc Pt.", "Our list of phases has no other structure of this formula, so none was compared."], "values": {"formation_energy_eV_per_atom": -0.778, "energy_above_hull_meV_per_atom": 53, "cohesive_energy_eV_per_atom": 4.38, "band_gap_eV": 0.0, "states_at_fermi_level_per_eV_per_atom": 0.22, "unenhanced_sommerfeld_coefficient_mJ_per_K2_per_mol_of_atoms": 0.51, "density_g_per_cm3": 10.86, "volume_Å3_per_atom": 15.6, "magnetic_order": "none", "formation_energy_with_spin_orbit_eV_per_atom": -0.748, "band_gap_with_spin_orbit_eV": 0.0, "states_at_fermi_level_with_spin_orbit_per_eV_per_atom": 0.23, "dimensions_of_bonding": 3, "is_polar": false, "nearest_neighbours_Å": {"Mg–Pd": 2.66, "Pd–Pt": 2.67, "Mg–Pt": 2.69}, "neighbours": {"Mg1": "8 Pt at 2.71 Å and 4 Mg (2 at 2.97 and 2 at 3.07 Å)", "Mg2": "4 Pd at 2.66 Å, 4 Pt at 2.70 Å and 5 Mg (2 at 2.97, 1 at 3.07 and 2 at 3.09 Å)", "Mg3": "8 Pt (4 at 2.70 and 4 at 2.72 Å) and 6 Mg at 2.97 to 3.33 Å", "Mg4": "6 Pt (2 at 2.81 and 4 at 2.87 Å), 4 Pd at 2.87 Å and 3 Mg (2 at 2.97 and 1 at 3.26 Å)", "Mg5": "2 Pd at 2.69 Å, 6 Pt (2 at 2.69, 2 at 2.76 and 2 at 2.77 Å) and 4 Mg (1 at 2.84, 2 at 2.97 and 1 at 3.09 Å)", "Pd": "6 Mg (2 at 2.66, 2 at 2.69 and 2 at 2.87 Å), 2 Pt at 2.67 and 2.81 Å and 3 Pd (1 at 2.83 and 2 at 2.97 Å)", "Pt1": "4 Pd at 2.67 Å, 4 Mg at 2.81 Å and 2 Pt at 2.97 Å", "Pt2": "8 Mg at 2.69 to 2.72 Å and 4 Pt (2 at 2.97, 1 at 3.09 and 1 at 3.16 Å)", "Pt3": "8 Mg at 2.70 to 2.87 Å, 1 Pd at 2.81 Å and 3 Pt (2 at 2.97 and 1 at 3.16 Å)"}, "lowest_mixture_of_other_formulas": [{"formula": "MgPt", "space_group": "P4/mmm", "share_of_atoms": 0.75, "formation_energy_eV_per_atom": -0.912, "structure_is_by_analogy": true}, {"formula": "MgPd2", "space_group": "Pnma", "share_of_atoms": 0.25, "formation_energy_eV_per_atom": -0.587, "structure_is_from": "the Materials Project"}], "energy_above_that_mixture_meV_per_atom": 53}, "structure": {"cell": {"a": 14.051, "b": 17.95, "c": 2.969}, "sites": [["Mg", "2a", 0, 0, 0], ["Mg", "4g", 0.2188, 0, 0], ["Mg", "4i", 0, 0.1853, 0], ["Mg", "4i", 0, 0.367, 0], ["Mg", "8p", 0.2329, 0.1719, 0], ["Pd", "8q", 0.161, 0.4212, 0.5], ["Pt", "2c", 0.5, 0, 0.5], ["Pt", "8q", 0.1098, 0.0921, 0.5], ["Pt", "8q", 0.1205, 0.2681, 0.5]], "relaxed_in": "r²SCAN", "before_relaxation": {"source": "a calculated one from the Alexandria database", "space_group": "Cmmm", "cell": {"a": 14.071, "b": 18.378, "c": 2.975}, "sites": [["Mg", "2a", 0, 0, 0], ["Mg", "4g", 0.2161, 0, 0], ["Mg", "4i", 0, 0.1872, 0], ["Mg", "4i", 0, 0.3697, 0], ["Mg", "8p", 0.2316, 0.1726, 0], ["Pd", "8q", 0.1628, 0.4218, 0.5], ["Pt", "2c", 0.5, 0, 0.5], ["Pt", "8q", 0.1083, 0.0936, 0.5], ["Pt", "8q", 0.12, 0.2707, 0.5]]}}, "notes_on_the_results": {"notes": ["No lower state came from starting with parallel spins."]}, "run_times": {"relaxation_and_ground_state": ["The learned potential PET-MAD, first guess at the structure, which DFT may not use (24 atoms): 11 s on 4 vCPUs (AMD EPYC).", "Our DFT code, r²SCAN single point (24 atoms, 24 k-points, spin-polarised): 24 s on 4 vCPUs (Intel Xeon).", "Our DFT code, r²SCAN single point, 4 runs (24 atoms): from 15 s (108 k-points, light settings) to 24 s (108 k-points, spin-polarised, light settings) on 16 vCPUs (Intel Xeon), summing to 85 s.", "Our DFT code, r²SCAN relaxation, 2 runs (24 atoms): 32 s (264 k-points, 4 steps) and 63 s (126 k-points, 7 steps) on 16 vCPUs (Intel Xeon).", "Our DFT code, r²SCAN single point with band energies (24 atoms, 126 k-points, bands at 130 k-points): 42 s on 16 vCPUs (Intel Xeon).", "Our DFT code, r²SCAN single point with density of states (24 atoms, 48 k-points, 384-point k-mesh for the density of states): 20 s on 16 vCPUs (Intel Xeon).", "Our DFT code, r²SCAN+SOC single point with density of states (24 atoms, 48 k-points, 384-point k-mesh for the density of states): 99 s on 16 vCPUs (Intel Xeon).", "Together these used 93 vCPU-minutes."]}}